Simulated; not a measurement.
{"formula": "RbSr(BH4)3", "space_group": "Pna2_1", "property": "orbital make-up of the electronic states", "method": {"name": "r²SCAN, with Löwdin's projections of the states", "program": "our DFT code", "known_error": "In our tests on 61 crystals, our DFT code and VASP agreed within 0.05 eV on a centre and 1 point on a share nine times in ten, but another choice of orbitals often changes a share by 10 to 60% of itself, and typically moves a centre by 0.1 eV, or by 0.3 for an early metal's d and 0.7 for a metal's p."}, "notes": ["Our DFT code projects the states on free atoms' orbitals, made orthogonal by Löwdin's method, and our own script averages over energy, so counts and shares are approximate.", "A shell's centre is the mean energy of the middle 80% of its filled states, over all its element's atoms, and its marks are the means around their 10% and 90% points. Its count includes its share of the bonds, so a formally empty shell has one too.", "Energies are from the valence-band top, and states are counted down to −12 eV, or −17 for Rb 4p and B 2p. A shell may have gaps between its marks, so its centre is a mean and needn't be a level. Weight in a distant band can pull a mark far out, and the centre too.", "The shares of the highest filled and the lowest empty state are means over any states that are degenerate with them. Those within 0.3 eV can differ, since a flatter band nearby can outweigh that state.", "The rest of the states lies in shells that aren't named, such as most elements' outer s, or in no orbital, as between the atoms. Most metals' empty p shells aren't projected on, so their neighbours' counts and shares take in part of that weight.", "The empty d shell of Sr is projected on for the shares, and not for the counts.", "The d shell of Sr is wide enough to take in part of the neighbours' states, so its weight in the filled states can be too high.", "These states are calculated without spin–orbit coupling, which would split Rb 4p.", "The remaining notes are on the crystal's structure and ground state.", "The gap in r²SCAN is typically 20 to 30% too narrow, by our tests."], "caution": "The crystal's structure or ground state is in some doubt; see the notes after the results.", "structure": {"cell": {"a": 8.123, "b": 8.008, "c": 11.738}, "sites": [["Rb", "4a", 0.027, -0.0032, -0.052], ["Sr", "4a", 0.022, 0.4949, 0.2047], ["B", "4a", 0.0325, 0.5661, 0.4587], ["B", "4a", 0.1644, 0.1765, 0.6714], ["B", "4a", 0.3083, 0.6892, 0.7482], ["H", "4a", 0.062, 0.3468, 1.0139], ["H", "4a", 0.0211, 0.1989, 0.6452], ["H", "4a", 0.1359, 0.5023, 0.5204], ["H", "4a", 0.1035, 0.654, 0.3892], ["H", "4a", -0.0467, 0.4549, 0.4141], ["H", "4a", 0.0478, 0.1782, 0.2191], ["H", "4a", 0.2949, 0.791, 0.8256], ["H", "4a", 0.226, 0.7346, 0.6668], ["H", "4a", 0.2193, 0.2935, 0.726], ["H", "4a", 0.2524, 0.6582, 0.0852], ["H", "4a", 0.1702, 0.0503, 0.7293], ["H", "4a", 0.2336, 0.053, 0.2827]], "relaxed_in": "r²SCAN", "starting_structure": "a calculated one from the Materials Project"}, "values": {"filled_shells": {"Rb 4p": {"electrons_per_atom": 6.0, "centre_eV": -8.49, "lower_mark_eV": -8.5, "upper_mark_eV": -8.2}, "B 2p": {"electrons_per_atom": 2.9, "centre_eV": -0.9, "lower_mark_eV": -1.7, "upper_mark_eV": -0.2}, "H 1s": {"electrons_per_atom": 1.0, "centre_eV": -2.08, "lower_mark_eV": -6.2, "upper_mark_eV": -0.2}}, "shares_within_0.3_eV_of_the_valence_band_top_percent": {"H 1s": 49, "B 2p": 49, "Sr 4d": 1, "the rest": 1}, "shares_within_0.3_eV_of_the_conduction_band_bottom_percent": {"Sr 4d": 62, "B 2p": 17, "H 1s": 7, "the rest": 14}, "shares_of_the_highest_filled_state_percent": {"H 1s": 50, "B 2p": 48, "Sr 4d": 1, "the rest": 1}, "shares_of_the_lowest_empty_state_percent": {"Sr 4d": 58, "B 2p": 17, "H 1s": 8, "the rest": 17}}, "ground_state": {"method": "r²SCAN", "program": "our DFT code", "energy_above_hull_meV_per_atom": 0, "magnetic_order": "none"}, "notes_on_the_results": {"notes": ["The highest energy at which Rb 4p holds most of the states is −8.45 eV, and the next band begins 1.50 eV above that.", "The remaining notes are on the crystal's structure and ground state.", "The crystal's relaxation moved far from the starting structure."]}, "run_times": {"this_property": ["Our DFT code, r²SCAN single point with density of states, 2 runs (68 atoms, 3×3×3 k-mesh, 245-point k-mesh for the density of states): 2.0 to 2.5 min each on 16 vCPUs (AMD EPYC).", "Of these, the runs added for the analysis of the shells (methods run: r²SCAN) used 31 vCPU-minutes.", "Of these, the runs added for the analysis of the band edges (methods run: r²SCAN) used 39 vCPU-minutes.", "A calculation may also rest on runs that weren't added for it."]}}